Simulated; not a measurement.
{"formula": "GaN", "space_group": "P6_3mc", "property": "relaxed structure and ground state", "method": {"name": "r²SCAN", "program": "VASP 6.6.1", "in_general": "The crystal is relaxed with density functional theory in VASP, a plane-wave PAW code, using r²SCAN, a meta-GGA functional, with spin. DFT starts from a learned potential's guess (PET-MAD or PET-OMat) where that lies near the starting structure, and from the starting structure too where the guess goes far. A few collinear magnetic orders are tried wherever a moment survives, and the relaxation keeps the starting symmetry unless such an order lowers it. All this is at 0 K, for perfectly ordered crystals, without zero-point energy, spin–orbit coupling, a Hubbard U or long-range dispersion forces. VASP gives the energies, forces and stresses, and our own optimiser moves the atoms and the cell, with the stress corrected for the finite cutoff."}, "values": {"volume_Å3_per_atom": 11.42, "density_g_per_cm3": 6.09, "formation_energy_eV_per_atom": -0.632, "cohesive_energy_eV_per_atom": 4.44, "band_gap_eV": 2.31, "least_direct_gap_eV": 2.31, "magnetic_order": "none"}, "structure": {"cell": {"a": 3.188, "c": 5.192}, "sites": [["Ga", "2b", "1/3", "2/3", 0], ["N", "2b", "1/3", "2/3", 0.3766]], "relaxed_in": "r²SCAN", "starting_structure": "a calculated one from the Materials Project", "before_relaxation": {"space_group": "P6_3mc", "cell": {"a": 3.189, "c": 5.192}, "sites": [["Ga", "2b", "1/3", "2/3", 0], ["N", "2b", "1/3", "2/3", 0.3768]]}}, "notes_on_the_results": {"notes": ["Relaxed GaN: space group P6_3mc, 4 atoms in the primitive cell, 11.42 Å³ per atom, 6.09 g/cm³", "Neighbours: Ga has 4 N (3 at 1.95 and 1 at 1.96 Å) [GaN₄ tetrahedron]. N has 4 Ga (3 at 1.95 and 1 at 1.96 Å). The shortest Ga–Ga distance is 3.18 Å.", "Formation energy: −0.632 eV per atom, from α-Ga (space group Cmce) and N₂ molecules.", "Cohesive energy: 4.44 eV per atom, from free atoms. The elements' own are Ga 2.84, N 4.78. These all leave out spin–orbit coupling, which usually lowers a free atom's energy more than a bound one's, and so would probably lower the crystal's cohesive energy by up to about 0.04 eV per atom.", "Magnetism: no moments survive from a start with parallel spins.", "Band gap (r²SCAN): 2.31 eV, direct, at Γ."]}, "run_times": {"this_calculation": ["VASP, r²SCAN single point, 2 runs (4 atoms): 33 s (144 k-points, spin-polarised, light settings) and 35 s (600 k-points) on 4 vCPUs (Intel Xeon).", "The learned potential PET-OMat, finite-difference Hessian to precondition DFT's relaxation (4 atoms): 7 s on 4 vCPUs (Intel Xeon).", "VASP, r²SCAN relaxation (4 atoms, 144 k-points, 2 steps): 43 s on 4 vCPUs (Intel Xeon).", "VASP, r²SCAN single point with band energies (4 atoms, 245 k-points, bands at 128 k-points): 69 s on 4 vCPUs (AMD EPYC).", "Together these used 12 vCPU-minutes."]}}